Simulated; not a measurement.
{"formula": "Ni3Ge2", "space_group": "Pmma", "property": "Bader charges", "method": {"name": "r²SCAN, with Bader's analysis of the density", "program": "our DFT code", "known_error": "In our tests on over 100 crystals, our DFT code's and VASP's mean charges of an element differed by 0.01 e in the median, and by about 0.3 e at most, in perchlorates, where our DFT code's match a calculation with all the electrons."}, "notes": ["Sites are numbered by element in the order of the structure's list, and are given only where an element's atoms differ by 0.05 e or more.", "A Bader charge is not an oxidation state: in a salt it's usually smaller, and in an alloy it also counts how the atoms share the space.", "Our own script averages the atoms' charges, and gives any maximum of the density on a bond between two like atoms of a non-metal or metalloid to those atoms.", "Electrons between the atoms, as in an electride, count as an atom's unless the density has a maximum there."], "caution": "The crystal's structure or ground state is in some doubt; see the notes after the results.", "structure": {"cell": {"a": 4.941, "b": 3.787, "c": 6.688}, "sites": [["Ni", "2a", 0, 0, 0], ["Ni", "2d", 0, 0.5, 0.5], ["Ni", "2e", 0.25, 0, 0.3291], ["Ge", "2e", 0.25, 0, 0.6796], ["Ge", "2f", 0.25, 0.5, 0.129]], "relaxed_in": "r²SCAN", "starting_structure": "a calculated one from the Open Quantum Materials Database"}, "values": {"mean_charges_e": {"Ni": -0.12, "Ge": 0.18}, "charges_of_unlike_sites_e": {"Ni1": -0.13, "Ni2": -0.06, "Ni3": -0.18}, "mean_basin_volumes_Å3": {"Ni": 11.1, "Ge": 14.6}}, "ground_state": {"method": "r²SCAN", "program": "our DFT code", "energy_above_hull_meV_per_atom": 10, "magnetic_order": "none"}, "notes_on_the_results": {"notes": ["The remaining notes are on the crystal's structure and ground state.", "The crystal lies 10 meV per atom above another structure of this formula, one built by analogy with a form of Ni₃Sn₂, in space group Pnma."]}, "run_times": {"this_property": ["Our DFT code, r²SCAN single point with Bader charges (10 atoms, 700 k-points): 53 s on 4 vCPUs (AMD EPYC)."]}}